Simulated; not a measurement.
{"formula": "CdCrF6", "space_group": "R-3", "property": "magnetic ordering temperature, exchange couplings and magnons", "method": {"name": "r²SCAN+U (U = 1 eV on Cr) fit to collinear orders' energies, with a classical Monte Carlo", "program": "The DFT code and UppASD 6.0.2", "known_error": "On oxides and fluorides with a U it was mostly too low, and came within a quarter of the measured ordering temperature for 7 of 9 in our first test but only 1 of 11 in a second, where it gave 0.1 to 2 times the measured one, and it was far too high for a ferromagnetic iodide."}, "notes": ["These values belong to the calculated collinear order, which may well not be the real one, and another order would have others.", "The couplings are from the energies of collinear orders, with the relaxed crystal held. 18 runs were made, in cells of up to 32 atoms. The k-meshes have 24 to 49 points.", "The Curie–Weiss temperature is much rougher than an ordering temperature, and can have the wrong sign where couplings compete.", "A coupling's neighbours are the number of such pairs that an atom of its first site has, on average.", "With the same couplings, quantum spins S would have mean-field and Curie–Weiss temperatures (S + 1)/S times as large as these classical ones.", "With a U the couplings and magnons may still be too strong. Classical spins order too low, which can hide that in the temperature.", "The remaining notes are on the crystal's structure and ground state.", "In our tests on five chlorides and bromides, the gap in r²SCAN with a U was up to 1.5 eV too narrow. We have tested no fluoride, whose gap may be several eV too narrow.", "r²SCAN+U can choose the wrong magnetic order, or give one to a crystal that really has none."], "caution": "The crystal's structure or ground state is in some doubt; see the notes after the results.", "structure": {"cell": {"a": 5.117, "c": 14.096}, "sites": [["Cd", "3a", 0, 0, 0], ["Cr", "3b", 0, 0, 0.5], ["F", "18f", -0.0015, 0.2898, 0.4247]], "relaxed_in": "r²SCAN+U (U = 1 eV on Cr)", "starting_structure": "a measured one from the Crystallography Open Database"}, "values": {"curie_temperature_K": 2.1, "mean_field_temperature_K": 3.1, "curie_weiss_temperature_K": 3.1, "model_keeps_the_order": true, "magnon_bandwidth_meV": 1.7, "spin_wave_stiffness_meV_Å2": 2.7, "exchange_stiffness_pJ_per_m": 0.02, "mean_spins_with_what_they_induce_μB": {"Cr": 2.0}, "chief_couplings": [{"pair": "Cr–Cr", "distance_Å": 5.12, "neighbours": 6, "J_meV": -0.01}, {"pair": "Cr–Cr", "distance_Å": 5.55, "neighbours": 6, "J_meV": 0.14}, {"pair": "Cr–Cr", "distance_Å": 7.55, "neighbours": 6, "J_meV": 0.0}, {"pair": "Cr–Cr", "distance_Å": 9.12, "neighbours": 6, "J_meV": 0.0}]}, "ground_state": {"method": "r²SCAN+U", "program": "dft", "energy_above_hull_meV_per_atom": 0, "magnetic_order": "ferromagnetic", "kind_of_order_is_decided_in_this_method": false}, "notes_on_the_results": {"notes": ["They are fitted to E = −Σ J e·e over pairs of unit vectors, so a positive J favours parallel spins. There are 6 couplings, out to 9.1 Å, which take in those of longer bonds. Of the couplings, 2 are too small to tell from none, and taken as none. The fit misses the energies by 0.00 meV per spin, where those energies span 0.87 meV per spin.", "All of one atom's couplings add up to: Cr +0.79 meV.", "In the model this order is stable against every small turn, so no spiral, canting or other order lies lower.", "The magnons are from linear spin-wave theory without anisotropy. Their stiffness is the geometric mean of three principal values that run from 1.5 to 9.6 meV Å².", "The remaining notes are on the crystal's structure and ground state.", "The magnetic order is undecided, since the lowest states are too close to rank with confidence.", "The gap depends on the order: in r²SCAN+U and on the same k-points, another state, with opposed spins and no net moment, has a gap that is 0.11 eV wider."]}, "run_times": {"this_property": ["r²SCAN+U single point, 2 runs (16 atoms, 49 k-points, spin-polarised): 10 to 16 s each on 4 vCPUs (AMD EPYC).", "r²SCAN+U single point, 16 runs (spin-polarised): from 8 s (16 atoms, 48 k-points) to 33 s (32 atoms, 24 k-points) on 16 vCPUs, summing to 3.9 min.", "UppASD, classical Heisenberg Monte Carlo temperature scan with the model's ground state and spin waves (1 spin and 12 couplings per cell, supercells of some thousands of spins): 31 s on 16 vCPUs (AMD EPYC).", "Together these used 73 vCPU-minutes."]}}